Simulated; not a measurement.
{"formula": "Mg4Ir2AlSi", "space_group": "P-6m2", "property": "Bader charges", "method": {"name": "r²SCAN, with Bader's analysis of the density", "program": "our DFT code", "known_error": "In our tests on over 100 crystals, our DFT code's and VASP's mean charges of an element differed by 0.01 e in the median, and by about 0.3 e at most, in perchlorates, where our DFT code's match a calculation with all the electrons."}, "notes": ["Sites are numbered by element in the order of the structure's list, and are given only where an element's atoms differ by 0.05 e or more.", "A Bader charge is not an oxidation state: in a salt it's usually smaller, and in an alloy it also counts how the atoms share the space.", "Our own script averages the atoms' charges, and gives any maximum of the density on a bond between two like atoms of a non-metal or metalloid to those atoms.", "Electrons between the atoms, as in an electride, count as an atom's unless the density has a maximum there.", "The values leave out spin–orbit coupling."], "structure": {"cell": {"a": 4.216, "c": 8.861}, "sites": [["Mg", "2g", 0, 0, 0.3323], ["Mg", "2h", "1/3", "2/3", 0.1689], ["Ir", "1a", 0, 0, 0], ["Ir", "1d", "1/3", "2/3", 0.5], ["Al", "1e", "2/3", "1/3", 0], ["Si", "1f", "2/3", "1/3", 0.5]], "relaxed_in": "r²SCAN", "starting_structure": "a calculated one from the Open Quantum Materials Database"}, "values": {"mean_charges_e": {"Mg": 1.55, "Ir": -4.02, "Al": 1.68, "Si": 0.18}, "charges_of_unlike_sites_e": {"Ir1": -4.81, "Ir2": -3.24}, "mean_basin_volumes_Å3": {"Mg": 6.3, "Ir": 42.0, "Al": 9.0, "Si": 18.3}}, "ground_state": {"method": "r²SCAN", "program": "our DFT code", "energy_above_hull_meV_per_atom": 13, "magnetic_order": "none"}, "run_times": {"this_property": ["Our DFT code, r²SCAN single point with Bader charges (8 atoms, 864 k-points): 25 s on 4 vCPUs (AMD EPYC)."]}}